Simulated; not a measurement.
{"formula": "C15H12Cl4N4S4", "space_group": "C2/c", "property": "electric field gradients and quadrupole couplings", "method": {"name": "r²SCAN+rVV10", "program": "dft", "known_error": "In our tests on 74 crystals, 83 quadrupole couplings of various elements lay typically 10% from the measured ones, and within 25% four times in five, though small ones can be far off."}, "notes": ["The gradients are for atoms at rest. Vzz is the tensor's principal value of largest size. A coupling is the size of eQVzz/h, for the isotope's tabulated quadrupole moment Q (Stone, IAEA, INDC(NDS)-0833, 2021). A site's number counts its element's sites in the structure's order.", "Our tests had no ²H, and no ¹⁴N in a molecule. Where water or a CH₃, NH₃ or NH₄ group turns, a measured coupling is an average, and can be far smaller."], "caution": "Some of these results are doubtful; see the notes after them.", "structure": {"cell": {"a": 25.213, "b": 10.888, "c": 7.454, "beta": 104.16}, "sites": [["C", "4e", 0, 0.0756, 0.25], ["C", "8f", 0.1626, 0.3491, 0.6108], ["C", "8f", 0.1639, 0.1471, 0.2611], ["C", "8f", 0.1912, 0.2382, 0.1881], ["C", "8f", 0.1933, 0.0567, 0.3757], ["C", "8f", 0.2224, 0.3515, 0.6551], ["C", "8f", 0.25, 0.4426, 0.5814], ["C", "8f", 0.2479, 0.2389, 0.2293], ["H", "8f", 0.0163, 0.1309, 0.1545], ["H", "8f", 0.1196, 0.1475, 0.2285], ["H", "8f", 0.1679, 0.3088, 0.1002], ["H", "8f", 0.172, 0.0142, 0.9326], ["H", "8f", 0.2267, 0.5115, 0.4901], ["H", "8f", 0.2302, 0.1903, 0.8247], ["N", "8f", 0.1331, 0.4256, 0.4811], ["N", "8f", 0.1362, 0.2713, 0.6971], ["S", "8f", 0.069, 0.4131, 0.443], ["S", "8f", 0.071, 0.2779, 0.6348], ["Cl", "8f", 0.0451, 0.333, 0.0437], ["Cl", "8f", 0.0541, 0.0157, 0.8818]], "relaxed_in": "r²SCAN+rVV10", "starting_structure": "a measured one from the Crystallography Open Database"}, "values": {"sites": {"C1": {"Vzz_1e21_V_per_m2": -5.23, "asymmetry": 0.71}, "C2": {"Vzz_1e21_V_per_m2": -2.75, "asymmetry": 0.45}, "C3": {"Vzz_1e21_V_per_m2": 3.46, "asymmetry": 0.03}, "C4": {"Vzz_1e21_V_per_m2": 3.18, "asymmetry": 0.03}, "C5": {"Vzz_1e21_V_per_m2": 3.13, "asymmetry": 0.04}, "C6": {"Vzz_1e21_V_per_m2": -2.0, "asymmetry": 0.9}, "C7": {"Vzz_1e21_V_per_m2": 3.12, "asymmetry": 0.18}, "C8": {"Vzz_1e21_V_per_m2": 3.23, "asymmetry": 0.18}, "H1": {"Vzz_1e21_V_per_m2": 2.6, "asymmetry": 0.07, "isotope": "2H", "quadrupole_coupling_size_MHz": 0.18, "highest_NQR_line_MHz": 0.138}, "H2": {"Vzz_1e21_V_per_m2": 2.86, "asymmetry": 0.03, "isotope": "2H", "quadrupole_coupling_size_MHz": 0.198, "highest_NQR_line_MHz": 0.15}, "H3": {"Vzz_1e21_V_per_m2": 2.84, "asymmetry": 0.06, "isotope": "2H", "quadrupole_coupling_size_MHz": 0.196, "highest_NQR_line_MHz": 0.15}, "H4": {"Vzz_1e21_V_per_m2": 2.87, "asymmetry": 0.06, "isotope": "2H", "quadrupole_coupling_size_MHz": 0.198, "highest_NQR_line_MHz": 0.152}, "H5": {"Vzz_1e21_V_per_m2": 2.87, "asymmetry": 0.05, "isotope": "2H", "quadrupole_coupling_size_MHz": 0.198, "highest_NQR_line_MHz": 0.151}, "H6": {"Vzz_1e21_V_per_m2": 2.87, "asymmetry": 0.06, "isotope": "2H", "quadrupole_coupling_size_MHz": 0.198, "highest_NQR_line_MHz": 0.152}, "N1": {"Vzz_1e21_V_per_m2": -7.42, "asymmetry": 0.32, "isotope": "14N", "quadrupole_coupling_size_MHz": 3.67, "highest_NQR_line_MHz": 3.04}, "N2": {"Vzz_1e21_V_per_m2": -7.34, "asymmetry": 0.3, "isotope": "14N", "quadrupole_coupling_size_MHz": 3.63, "highest_NQR_line_MHz": 3.0}, "S1": {"Vzz_1e21_V_per_m2": 13.4, "asymmetry": 0.7, "isotope": "33S", "quadrupole_coupling_size_MHz": 22.5, "highest_NQR_line_MHz": 12.1}, "S2": {"Vzz_1e21_V_per_m2": 17.0, "asymmetry": 0.06, "isotope": "33S", "quadrupole_coupling_size_MHz": 28.5, "highest_NQR_line_MHz": 14.3}, "Cl1": {"Vzz_1e21_V_per_m2": -1.14, "asymmetry": 0.45, "Vzz_axis": "at 73° to the line to its nearest atom, an H", "isotope": "35Cl", "quadrupole_coupling_size_MHz": 2.25, "highest_NQR_line_MHz": 1.16}, "Cl2": {"Vzz_1e21_V_per_m2": 35.7, "asymmetry": 0.08, "Vzz_axis": "towards a neighbouring C", "isotope": "35Cl", "quadrupole_coupling_size_MHz": 70.6, "highest_NQR_line_MHz": 35.3}}}, "ground_state": {"method": "r²SCAN+rVV10", "program": "dft", "energy_above_hull_meV_per_atom": 326, "magnetic_order": "none"}, "notes_on_the_results": {"notes": ["By Löwdin's projections, Cl1's p orbital along the axis of Vzz holds 1.89 electrons, and the two across it 1.86 each on average; Cl2's p orbital along the axis of Vzz holds 1.27 electrons, and the two across it 1.95 each on average. These counts move charge from anions to cations, so they compare only between sites with like neighbours, and to about 0.03 electron. In our tests such counts followed large changes of a gradient, but not always those of about 10%.", "Where the asymmetry is near 1, Vzz's sign and axis say little.", "The remaining notes are on the crystal's structure and ground state.", "In our tests on crystals of molecules, so narrow a gap in r²SCAN+rVV10 was typically 25 to 40% narrower than HSE06's, which may itself be too narrow."]}, "run_times": {"this_property": ["r²SCAN+rVV10 single point with electric field gradients (78 atoms, 48 k-points): 88 s on 16 vCPUs (Intel Xeon).", "r²SCAN+rVV10 single point (78 atoms, 48 k-points): 1.9 min on 16 vCPUs (Intel Xeon).", "Together these used 54 vCPU-minutes."]}}